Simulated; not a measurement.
{"formula": "ZnO", "crystal": "ZnO", "space_group": "P6_3mc", "property": "how much a point defect lowers the lattice thermal conductivity", "of": {"defect": "Ga on Zn's site", "site": "2b (0.3333, 0.6667, -0.0003)", "charge": 1, "unpaired_electrons": 0, "guest's_distance_from_that_site_in_r²SCAN_Å": 0.0, "masses_amu": {"Ga": 69.7, "Zn": 65.4}, "1e20_per_cm3_as_percent_of_the_atoms": 0.12}, "series": ["Defects on Zn's site in ZnO, at a charge of +1, as scatterers of heat", "Ga on Zn's site in ZnO, at each charge, as a scatterer of heat", "Ga on Zn's site in different crystals, at a charge of +1, as a scatterer of heat"], "method": {"programs": "VASP 6.6.1 for the forces, phono3py 4.13 for three-phonon scattering and the Boltzmann equation, FourPhonon 1.3 for four-phonon scattering, and our own scripts for the sum over the three lowest branches, isotope scattering (by Tamura's formula), relaxations, force constants and T-matrix", "steps": ["The defect's spin and starting structure were taken from a separate search of ours in VASP, among several structures. By that search's energies in r²SCAN, set against HSE06's band edges, this is its stable charge for Fermi levels from 0 to 2.51 eV above the valence-band top, in a gap of 2.54 eV.", "It was relaxed in r²SCAN in supercells of 72 and 192 sites, and from r²SCAN's structure in HSE06 and in PBEsol in 72, each at that method's own lattice constants, in a uniform background charge. Since one k-point can distort a defect in the small supercell, r²SCAN relaxed it there with 3 symmetric ones, and the force that one alone then leaves was taken out of the other two methods' relaxations. Its distances and stretching constants are given for the large supercell in r²SCAN, and for the small one in the other two.", "In each of those, force constants were calculated for the guest and its first neighbours, and for any far-moved or spin-bearing atoms and their neighbours, by moves of ±0.02 Å, with symmetry used for equivalent atoms. In r²SCAN's small supercell that was done for the nearest 18 atoms, out to about the second neighbours, and every method takes the outer ones' part from there. HSE06 and PBEsol take the change from the small supercell to the large one from r²SCAN. Further out, to about 9 Å, the change in the force constants comes from the defect's strain and the pure crystal's third-order constants.", "Each phonon's rate of scattering is the T-matrix's, which holds to all orders for one defect in an endless crystal (after Mingo and others, 2010). It's averaged over the defect's orientations, multiplied by the concentration, and added to the phonon's other rates. A rate that is given for a frequency is a weighted mean over the phonons within about 12% of it, each scaled to it as the fourth power (or within about 20% and as the square, for the pure crystal's). So near a sharp resonance it can be far from the rate at that very frequency. Mass and bonds interfere, so their separate parts don't add up to the whole. A resonance here is a frequency at which one scattering channel's phase shift rises through an odd multiple of π/2, where that channel scatters as strongly as it can. It may be sharp or very broad, and is counted only if the shift goes on by at least 0.1π before it falls back. The shifts are found with the crystal's spectrum smoothed over about 0.2% of its highest frequency, so a resonance that needs a sharper feature of that spectrum, such as a flat band's edge, isn't counted. In 200 tests on coarser grids of frequencies and wavevectors, 96% gave the same result within 3%. In the others the lowest resonance moved by up to 60%, or was found on only one grid.", "The pure crystal was relaxed in each method, at 0 K and with no thermal expansion. HSE06's was relaxed in r²SCAN with the hybrid's change in the forces and stress added, as found in a supercell of 72 atoms.", "Its harmonic force constants come from moving each atom by ±0.02 Å, in r²SCAN in a supercell of 192 atoms. HSE06's and PBEsol's are those, plus the method's own difference from r²SCAN in 72 atoms. Each supercell has one k-point, away from Γ, and a cutoff of 420 eV. The dipoles' long-range part has VASP's Born charges in PBEsol, and the electronic permittivity in r²SCAN from our DFT code. It's multiplied by 1.09 in HSE06 and 0.88 in PBEsol, as fitted to their distant force constants.", "Its third- and fourth-order constants were fitted to the forces in small, randomly shaken supercells, in r²SCAN and in PBEsol. HSE06 has no fit of its own. It takes r²SCAN's, with the third order multiplied by 0.94, the ratio of the two methods' cubic forces in one shaken supercell.", "The conductivity is the lattice's alone, with three-phonon, four-phonon and natural isotope scattering, and is a mean over directions unless one is named. Relaxation times were summed over a mesh of 10,625 wavevectors, except in the three lowest branches, which our own script summed over 6,000 distinct ones that crowd towards Γ. There the three- and four-phonon rates are interpolated, with the three-phonon ones near Γ calculated on meshes two and four times as fine. For longer waves than were calculated, both are taken to fall as the square of the frequency. What the full solution of the Boltzmann equation adds to the relaxation times' result was taken from a mesh of 2,025 wavevectors, and the tunnelling between branches was added."], "known_error": "This method missed our pass mark against measurements at 300 K. For 11 impurities that give few free carriers, r²SCAN's added thermal resistivity is typically off by a factor of 1.6, either way, where the mark was 1.5. The worst three are off by 2.5 to 3, and the conductivity itself typically by 22%. Of 21 pairs of their samples that differ clearly, 15 are in the right order. A twelfth impurity gave no result. No oxide is in that check. It's much worse for dopants that give free carriers. For five in Si, 3C-SiC and GaN, the measured added resistivity is typically four times r²SCAN's, and can be far more, probably because the carriers' own scattering is left out. So these values aren't those of a crystal with that many free carriers. The change in the force constants is cut off beyond the nearest atoms, in every method alike. Against r²SCAN's own forces for a frozen sound wave, on ten dopants, that put the bonds' part of the scattering off by about 10% in the middle of the acoustic band, and by a typical factor of 1.5 (2.7 at worst) at the lowest frequencies tested, either way. Against published calculations of 12 defects, r²SCAN's added resistivity is within 40% for nine. For three shallow dopants it's about two to four times smaller than theirs, which we haven't explained."}, "results": {"r²SCAN": {"mean_conductivity_at_300_K_without_free_carriers_W_per_m_K": {"pure": 45.6, "1e17 per cm³": 45.6, "1e18 per cm³": 45.6, "1e19 per cm³": 45.2, "1e20 per cm³": 41.7, "1e21 per cm³": 26.4}, "defects_per_cm3_that_lower_it_by": {"a tenth": 1.2e+20, "half": "over 1e21"}, "with_1e20_defects_per_cm3": {"fall_at_300_K_percent": 8.6, "added_thermal_resistivity_at_300_K_m_K_per_kW": 2.1, "conductivity_at_300_K_with_part_of_the_scattering_W_per_m_K": {"the change of mass alone": 45.5, "the change of the bonds alone": 41.5}, "other_conductivities_W_per_m_K": {"across c, at 300 K": {"pure": 44.1, "with_defects": 40.3}, "along c, at 300 K": {"pure": 48.6, "with_defects": 44.3}, "at 200 K": {"pure": 77.9, "with_defects": 67.7}, "at 400 K": {"pure": 31.5, "with_defects": 29.5}, "at 600 K": {"pure": 18.9, "with_defects": 18.1}, "with boundaries that limit free paths to 20 nm, at 300 K": {"pure": 11.0, "with_defects": 10.5}, "with boundaries that limit free paths to 100 nm, at 300 K": {"pure": 22.2, "with_defects": 20.5}, "with boundaries that limit free paths to 1000 nm, at 300 K": {"pure": 36.3, "with_defects": 33.1}}, "below_which_half_of_the_heat_is_carried_by_relaxation_times_at_300_K": {"frequency_THz": {"pure": 2.4}, "free_path_nm": {"pure": 98}}, "mean_scattering_rates_of_phonons_at_300_K_per_ns": {"1.5 THz": {"by_the_defects": 0.53, "by_their_mass_alone": 0.0046, "by_their_bonds_alone": 0.53, "in_the_pure_crystal": 14}, "2 THz": {"by_the_defects": 1.5, "by_their_mass_alone": 0.018, "by_their_bonds_alone": 1.5, "in_the_pure_crystal": 22}, "3 THz": {"by_the_defects": 11, "by_their_mass_alone": 0.25, "by_their_bonds_alone": 11, "in_the_pure_crystal": 72}, "4 THz": {"by_the_defects": 15, "by_their_mass_alone": 0.33, "by_their_bonds_alone": 16, "in_the_pure_crystal": 120}}}, "lowest_resonance": "none up to 5.8 THz, below which over 90% of the pure crystal's heat is carried", "the_guest's_neighbours": [{"to": "4 O", "distance_Å": 1.87, "stretching_constant_eV_per_Å2": 11.0}], "Zn's_neighbours_in_the_pure_crystal": [{"to": "3 O", "distance_Å": 1.97, "stretching_constant_eV_per_Å2": 6.0}, {"to": "1 O", "distance_Å": 1.98, "stretching_constant_eV_per_Å2": 5.6}], "principal_stiffnesses_against_moving_that_atom_alone_eV_per_Å2": {"Ga": [20.7, 21.9, 21.9], "Zn in the pure crystal": [10.8, 11.5, 11.5]}}, "HSE06": {"mean_conductivity_at_300_K_without_free_carriers_W_per_m_K": {"pure": 51.5, "1e17 per cm³": 51.5, "1e18 per cm³": 51.5, "1e19 per cm³": 51.1, "1e20 per cm³": 47.5, "1e21 per cm³": 31.3}, "defects_per_cm3_that_lower_it_by": {"a tenth": 1.3e+20, "half": "over 1e21"}, "with_1e20_defects_per_cm3": {"fall_at_300_K_percent": 7.9, "added_thermal_resistivity_at_300_K_m_K_per_kW": 1.7, "conductivity_at_300_K_with_part_of_the_scattering_W_per_m_K": {"the change of mass alone": 51.5, "the change of the bonds alone": 47.3}, "other_conductivities_W_per_m_K": {"across c, at 300 K": {"pure": 50.4, "with_defects": 46.5}, "along c, at 300 K": {"pure": 53.7, "with_defects": 49.4}, "at 200 K": {"pure": 88.8, "with_defects": 78.2}, "at 400 K": {"pure": 35.4, "with_defects": 33.4}, "at 600 K": {"pure": 21.1, "with_defects": 20.3}, "with boundaries that limit free paths to 20 nm, at 300 K": {"pure": 11.0, "with_defects": 10.5}, "with boundaries that limit free paths to 100 nm, at 300 K": {"pure": 22.6, "with_defects": 21.0}, "with boundaries that limit free paths to 1000 nm, at 300 K": {"pure": 39.1, "with_defects": 35.9}}, "below_which_half_of_the_heat_is_carried_by_relaxation_times_at_300_K": {"frequency_THz": {"pure": 2.3}, "free_path_nm": {"pure": 140}}, "mean_scattering_rates_of_phonons_at_300_K_per_ns": {"1.5 THz": {"by_the_defects": 0.38, "by_their_mass_alone": 0.004, "by_their_bonds_alone": 0.38, "in_the_pure_crystal": 11}, "2 THz": {"by_the_defects": 1.1, "by_their_mass_alone": 0.015, "by_their_bonds_alone": 1.1, "in_the_pure_crystal": 18}, "3 THz": {"by_the_defects": 7.5, "by_their_mass_alone": 0.22, "by_their_bonds_alone": 7.9, "in_the_pure_crystal": 66}, "4 THz": {"by_the_defects": 14, "by_their_mass_alone": 0.35, "by_their_bonds_alone": 15, "in_the_pure_crystal": 130}}}, "lowest_resonance": "none up to 5.7 THz, below which over 90% of the pure crystal's heat is carried", "the_guest's_neighbours": [{"to": "4 O", "distance_Å": 1.87, "stretching_constant_eV_per_Å2": 10.2}], "Zn's_neighbours_in_the_pure_crystal": [{"to": "3 O", "distance_Å": 1.98, "stretching_constant_eV_per_Å2": 5.6}, {"to": "1 O", "distance_Å": 1.99, "stretching_constant_eV_per_Å2": 5.2}], "principal_stiffnesses_against_moving_that_atom_alone_eV_per_Å2": {"Ga": [20.2, 21.6, 21.6], "Zn in the pure crystal": [10.6, 11.4, 11.4]}}, "PBEsol": {"mean_conductivity_at_300_K_without_free_carriers_W_per_m_K": {"pure": 44.0, "1e17 per cm³": 43.9, "1e18 per cm³": 43.9, "1e19 per cm³": 43.5, "1e20 per cm³": 40.3, "1e21 per cm³": 25.9}, "defects_per_cm3_that_lower_it_by": {"a tenth": 1.2e+20, "half": "over 1e21"}, "with_1e20_defects_per_cm3": {"fall_at_300_K_percent": 8.4, "added_thermal_resistivity_at_300_K_m_K_per_kW": 2.1, "conductivity_at_300_K_with_part_of_the_scattering_W_per_m_K": {"the change of mass alone": 43.9, "the change of the bonds alone": 40.1}, "other_conductivities_W_per_m_K": {"across c, at 300 K": {"pure": 42.8, "with_defects": 39.2}, "along c, at 300 K": {"pure": 46.3, "with_defects": 42.4}, "at 200 K": {"pure": 75.2, "with_defects": 65.7}, "at 400 K": {"pure": 30.4, "with_defects": 28.5}, "at 600 K": {"pure": 17.9, "with_defects": 17.2}, "with boundaries that limit free paths to 20 nm, at 300 K": {"pure": 10.4, "with_defects": 9.8}, "with boundaries that limit free paths to 100 nm, at 300 K": {"pure": 20.8, "with_defects": 19.2}, "with boundaries that limit free paths to 1000 nm, at 300 K": {"pure": 34.5, "with_defects": 31.5}}, "below_which_half_of_the_heat_is_carried_by_relaxation_times_at_300_K": {"frequency_THz": {"pure": 2.2}, "free_path_nm": {"pure": 110}}, "mean_scattering_rates_of_phonons_at_300_K_per_ns": {"1.5 THz": {"by_the_defects": 0.52, "by_their_mass_alone": 0.0049, "by_their_bonds_alone": 0.53, "in_the_pure_crystal": 13}, "2 THz": {"by_the_defects": 1.6, "by_their_mass_alone": 0.019, "by_their_bonds_alone": 1.6, "in_the_pure_crystal": 22}, "3 THz": {"by_the_defects": 11, "by_their_mass_alone": 0.27, "by_their_bonds_alone": 12, "in_the_pure_crystal": 77}, "4 THz": {"by_the_defects": 15, "by_their_mass_alone": 0.32, "by_their_bonds_alone": 18, "in_the_pure_crystal": 120}}}, "lowest_resonance": "none up to 5.6 THz, below which over 90% of the pure crystal's heat is carried", "the_guest's_neighbours": [{"to": "4 O", "distance_Å": 1.88, "stretching_constant_eV_per_Å2": 9.8}], "Zn's_neighbours_in_the_pure_crystal": [{"to": "4 O", "distance_Å": 1.97, "stretching_constant_eV_per_Å2": 5.6}], "principal_stiffnesses_against_moving_that_atom_alone_eV_per_Å2": {"Ga": [18.9, 20.0, 20.0], "Zn in the pure crystal": [10.4, 10.9, 10.9]}}}, "agreement": "At 300 K, 1e20 of these defects per cm³ lower the mean conductivity by 8.6% in r²SCAN, 7.9% in HSE06 and 8.4% in PBEsol. So the methods roughly agree on the added resistivity, whose largest value is 1.25 times the smallest. Beside that of the Zn that it replaces, the guest's mean stiffness is 90% higher in r²SCAN, 89% higher in HSE06 and 84% higher in PBEsol. In every method the change of the bonds alone scatters more than that of mass. None of them has a resonance in the range that was searched.", "structure": {"host": {"cell_in_Å": {"r²SCAN": {"a": 3.241, "c": 5.22}, "HSE06": {"a": 3.255, "c": 5.244}, "PBEsol": {"a": 3.236, "c": 5.225}}, "sites_in_r²SCAN": [["Zn", "2b", 0.3333, 0.6667, -0.0003], ["O", "2b", 0.3333, 0.6667, 0.3793]], "starting_structure": "a measured one from the Crystallography Open Database"}, "the_guest's_place_in_r²SCAN_as_fractions_of_the_cell": [0.334, 0.667, 0.0], "nearby_atoms_in_r²SCAN_in_Å_from_the_guest_with_x_along_a_and_y_in_the_plane_of_a_and_b": [["Ga", 0.0, 0.0, 0.0], ["O", 1.54, -0.89, -0.59], ["O", 0.0, 1.78, -0.59], ["O", -1.54, -0.89, -0.59], ["O", 0.0, 0.0, 1.88], ["O", 0.0, 0.0, -3.22], ["Zn", 1.64, -0.95, 2.62], ["Zn", 1.63, -0.94, -2.64], ["Zn", 0.0, 1.89, 2.62], ["Zn", 0.0, 1.88, -2.64], ["Zn", -1.64, -0.95, 2.62], ["Zn", -1.63, -0.94, -2.64], ["Zn", -3.26, 0.01, 0.0], ["Zn", -1.62, -2.83, 0.0], ["Zn", -1.64, 2.82, 0.0], ["Zn", 1.62, -2.83, 0.0], ["Zn", 3.27, 0.01, 0.0], ["Zn", 1.64, 2.82, 0.0]]}, "notes": {"on all the methods": ["These values are for this defect alone, spread at random, with no clusters or precipitates. The higher concentrations may be far more than the crystal can dissolve.", "A charged defect comes with free carriers or with other defects that balance its charge, and their own scattering is left out, as is any heat that carriers conduct. For a shallow dopant, the free carriers can scatter more than the dopant does.", "The charge's pull on the ions is included only within the supercell. In 16 tests in r²SCAN, carrying it on to 11 Å by Coulomb's law typically raised the added resistivity by about 10% (from −4 to +21%), so it's probably a little low here, unless other charges screen that pull. The rates at the lowest frequencies typically rose by half, and at most nearly threefold, while some others fell. In 56 more tests it moved the lowest resonance by over 10% in about a tenth, and at most by a factor of two.", "Spin–orbit coupling is left out.", "In r²SCAN, the added resistivity at 1e20 per cm³ changes by 3.3% without the finest mesh of wavevectors, by relaxation times, and by 3% if the second neighbours' own force constants come from the strain alone.", "The pure crystal's own force constants and scattering rates were calculated once beforehand, in 715 core-hours, which the runs below leave out.", "VASP prints its BRMIX warning once in a charged cell's first, rough run, since that starts from neutral atoms' density. That one is harmless."]}, "run_times": ["r²SCAN relaxation in VASP, 3 runs (72 to 192 atoms): 320 to 6,423 s each on 32 vCPUs (AMD EPYC).", "r²SCAN relaxation in VASP (72 atoms): 915 s on 16 vCPUs (AMD EPYC).", "r²SCAN force constants in VASP, 2 runs (72 atoms): 1,793 to 2,909 s each on 16 vCPUs (AMD EPYC).", "the change in the force constants, and the supercell's stability, 8 runs: 2 s each on 4 vCPUs (AMD EPYC, Intel Xeon).", "r²SCAN force constants in VASP, 3 runs (192 atoms): 2,458 to 4,356 s each on 32 vCPUs (AMD EPYC, Intel Xeon).", "the T-matrix, and the Boltzmann equation in phono3py, 3 runs: 197 to 500 s each on 16 vCPUs (AMD EPYC, Intel Xeon).", "the scattering's phase shifts, for any resonances, 3 runs: 66 to 81 s each on 16 vCPUs (AMD EPYC, Intel Xeon).", "HSE06 relaxation in VASP (72 atoms): 1,074 s on 32 vCPUs (AMD EPYC).", "HSE06 force constants in VASP, 3 runs (72 atoms): 1,413 to 2,011 s each on 32 vCPUs (AMD EPYC).", "PBEsol relaxation in VASP (72 atoms): 192 s on 16 vCPUs (AMD EPYC).", "PBEsol force constants in VASP (72 atoms): 1,024 s on 16 vCPUs (AMD EPYC)."]}